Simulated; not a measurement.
{"formula": "YAg3Pd4O12", "space_group": "Im-3", "property": "relaxed structure and formation energy", "method": {"name": "r²SCAN", "program": "dft", "known_error": "On oxides and halides in our tests, it missed measured formation enthalpies by 0.07 eV per atom and volumes by 1% on average. Its competing phases and elements may have used any of our builds. Put on one zero, their energies agreed within 0.13 meV per atom in nine of ten, but about one magnetic run in fifty ended in another state."}, "notes": ["A learned potential took the relaxation's first steps, and DFT finished it. No distortion of lower symmetry was looked for, except any that an order of spins or orbitals brings, so the crystal may be unstable against one.", "The hull is built from a list of measured and predicted phases of these elements, in the same method. Most of those were relaxed by a learned potential and then loosely by DFT, which in a few left the potential's cell as it was.", "In our tests the cohesive energies of 22 transition metals missed by 0.4 eV per atom on average, and a compound carries its elements' errors in proportion.", "The states at the Fermi level are averaged over about 0.1 eV.", "Our list of phases has no other structure of this formula, so none was compared."], "caution": "Some of these results are doubtful; see the notes after them.", "values": {"formation_energy_eV_per_atom": -0.795, "energy_above_hull_meV_per_atom": 72, "cohesive_energy_eV_per_atom": 3.96, "band_gap_eV": 0.0, "states_at_fermi_level_per_eV_per_atom": 0.47, "unenhanced_sommerfeld_coefficient_mJ_per_K2_per_mol_of_atoms": 1.11, "density_g_per_cm3": 7.56, "volume_Å3_per_atom": 11.32, "magnetic_order": "none", "dimensions_of_bonding": 3, "is_polar": false, "nearest_neighbours_Å": {"Pd–O": 2.04, "Ag–O": 2.08, "Y–O": 2.58}, "neighbours": {"Ag": "8 O (4 at 2.08 and 4 at 3.00 Å) [AgO₄ square, angles 78 to 102°; 4 more O at 3.37 Å]", "Y": "12 O at 2.58 Å [YO₁₂ icosahedron]", "Pd": "6 O at 2.04 Å [PdO₆ octahedron, angles 84 to 96°]", "O": "2 Pd at 2.04 Å, 2 Ag at 2.08 and 3.00 Å and 1 Y at 2.58 Å"}, "shortest_distances_of_other_pairs_Å": {"Ag–Pd": 3.32, "Y–Pd": 3.32, "Ag–Ag": 3.84, "Ag–Y": 3.84, "Pd–Pd": 3.84}, "lowest_mixture_of_other_formulas": [{"formula": "AgPd3O6", "space_group": "Cmmm", "share_of_atoms": 0.5, "formation_energy_eV_per_atom": -0.489, "structure_is_from": "OQMD"}, {"formula": "Y2Pd2O7", "space_group": "Fd-3m", "share_of_atoms": 0.275, "formation_energy_eV_per_atom": -2.147, "structure_is_from": "Alexandria"}, {"formula": "AgO", "space_group": "P2_1/c", "share_of_atoms": 0.2, "formation_energy_eV_per_atom": -0.156, "structure_is_from": "the Materials Project"}, {"formula": "O2", "space_group": "C2/m", "share_of_atoms": 0.025, "formation_energy_eV_per_atom": -0.028, "structure_is_from": "the Materials Project"}], "energy_above_that_mixture_meV_per_atom": 72}, "structure": {"cell": {"a": 7.678}, "sites": [["Ag", "6b", 0, 0.5, 0.5], ["Y", "2a", 0, 0, 0], ["Pd", "8c", 0.25, 0.25, 0.25], ["O", "24g", 0, 0.1703, 0.2897]], "relaxed_in": "r²SCAN", "before_relaxation": {"source": "a calculated one from the Open Quantum Materials Database", "space_group": "Im-3", "cell": {"a": 7.705}, "sites": [["Ag", "6b", 0, 0.5, 0.5], ["Y", "2a", 0, 0, 0], ["Pd", "8c", 0.25, 0.25, 0.25], ["O", "24g", 0, 0.169, 0.2879]]}}, "notes_on_the_results": {"notes": ["Through its 8 O, Ag shares edges with 4 Ag, 2 Y and 8 Pd, and corners with 4 Y. Through its 12 O, Y shares faces with 8 Pd, edges with 6 Ag, and corners with 12 Ag. Through its 6 O, Pd shares faces with 2 Y, edges with 6 Ag, and corners with 6 Pd (Pd–O–Pd 141°).", "The formation energy is relative to fcc Ag, hcp Y (ferromagnetic in r²SCAN, unlike the real metal; the moments lower that metal by about 40 meV per Y atom), fcc Pd (ferromagnetic in r²SCAN, unlike the real metal; the moments lower that metal by about 10 meV per Pd atom) and O₂ molecules.", "No lower state came from starting with parallel or opposed spins. The first, coarse run had moments, which died in the relaxation.", "By the formula's charges, there are holes on its Ag or its anions, which r²SCAN may spread too far. So the real crystal may have moments or a gap, as most other salts with such holes do in our calculations."]}, "run_times": {"relaxation_and_ground_state": ["The learned potential PET-MAD, first guess at the structure, which DFT may not use (20 atoms): 16 s on 4 vCPUs (AMD EPYC).", "r²SCAN single point, 7 runs (20 atoms): from 9 s (5×5×5 k-mesh, light settings) to 27 s (4×4×4 k-mesh, spin-polarised) on 4 vCPUs (Intel Xeon), summing to 2.0 min.", "r²SCAN single point, 9 runs: from 7 s (20 atoms, 8×8×8 k-mesh) to 97 s (40 atoms, 54 k-points, spin-polarised, light settings) on 16 vCPUs (Intel Xeon), summing to 4.3 min.", "r²SCAN relaxation, 2 runs (20 atoms, 6×6×6 k-mesh, spin-polarised, 4 steps): 16 to 24 s each on 16 vCPUs (Intel Xeon).", "r²SCAN single point with band energies (20 atoms, 6×6×6 k-mesh, bands at 57 k-points): 15 s on 16 vCPUs (Intel Xeon).", "Together these used 92 vCPU-minutes."]}}